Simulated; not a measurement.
{"formula": "Co2PdTe4", "space_group": "Fd-3m", "property": "optical response and colour of a metal", "method": {"name": "r²SCAN", "program": "dft", "known_error": "In our tests on 21 metals, its reflectance near 633 nm missed the measured one by 4 percentage points in the median, but by 19 to 28 in copper, TiN and AuAl₂, and in an earlier test by 38 in VN."}, "notes": ["The spectrum is that of independent particles, without local fields or spin–orbit coupling. The free electrons' damping isn't calculated, but taken as 0.1 eV. The transitions between bands are smeared by 0.1 eV, and their lifetimes, which would smooth peaks and dips, are left out.", "A reflectance is a flat surface's at normal incidence, and the colour is that of its mirror reflection in daylight. They and ε are means over polarisations. The film is free-standing and has that mean ε, and the sunlight is AM1.5G. The sphere is far smaller than the wavelength, and a value for a range is a mean over photon energy.", "The lowest plasmon is taken as the first energy at which ε₁ rises through zero with an ε₂ under 2, or under 5 if that zero is sharp. The strongest peak of energy loss can lie far higher."], "structure": {"origin_choice": 2, "cell": {"a": 10.772}, "sites": [["Co", "16c", 0, 0, 0], ["Pd", "8b", 0.375, 0.375, 0.375], ["Te", "32e", 0.236, 0.236, 0.236]], "relaxed_in": "r²SCAN", "starting_structure": "a calculated one from the Alexandria database"}, "values": {"unscreened_plasma_energy_of_free_electrons_eV": 2.67, "lowest_plasmon_eV": 4.55, "interband_onset_eV": null, "width_of_clear_window_above_plasmon_eV": 0.0, "reflectance_percent": {"450 nm": 47, "550 nm": 49, "633 nm": 48, "650 nm": 48}, "permittivity_at_633_nm": {"ε1": 5.0, "ε2": 18}, "interband_ε2": {"0.5 eV": 43, "0.75 eV": 39, "1 eV": 21, "1.25 eV": 14, "1.5 eV": 18, "2 eV": 18, "3 eV": 14, "5 eV": 5.9}, "colour_CIELAB": {"L*": 75, "a*": 0, "b*": 1, "C*": 1}, "sunlight_absorbed_by_an_opaque_piece_percent": 49, "daylight_through_a_10_nm_film_percent": 26, "absorption_of_a_small_sphere_in_water_um2_per_um3": {"400 to 700 nm": 15, "700 to 1350 nm": 6.9}, "mean_interband_ε2_from_800_to_2500_nm": 25}, "ground_state": {"method": "r²SCAN", "program": "dft", "energy_above_hull_meV_per_atom": 0, "magnetic_order": "none"}, "notes_on_the_results": {"notes": ["The mean ε₁ first rises through zero at 1.16 eV, but with an ε₂ of 13 that is too damped to count as a plasmon. The lowest zero that is sharp, or has little loss, is the plasmon at 4.55 eV.", "Up to 8 eV, the mean ε₂ of the transitions between bands has local peaks of 18 at 2.0 eV and 7.8 at 5.7 eV. It is already over 1 at 0.3 eV, the lowest energy that is looked at, so no onset is given. It is over 1 at the plasmon, so no clear window, in which it would stay under 1, opens there.", "Between 0.5 and 5 eV, a small sphere of it in water absorbs with its most prominent peak at 4.36 eV, where its cross-section for each volume is 84 μm² per μm³ and ε is −1.4 + 4.6i. The sphere's plasmon needs ε₁ near −3.5 and a small ε₂."]}, "run_times": {"this_property": ["r²SCAN single point with independent-particle optics (14 atoms, 6×6×6 k-mesh, 236 bands, k·p interpolation between the k-points): 79 s on 4 vCPUs (AMD EPYC)."]}}